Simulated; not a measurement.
{"formula": "Ti2Nb4In3C3", "space_group": "C2/c", "property": "plasma frequency and Fermi velocity", "method": {"name": "r²SCAN", "program": "The DFT code and BoltzTraP2 26.3.1", "known_error": "In our tests on 28 metals, its plasma frequencies missed the measured ones by 13% in the median and were mostly too high, most of all in the magnets Fe and FeSn, at 1.7 and 2.6 times the measured."}, "notes": ["BoltzTraP2 interpolated the bands from 10096 irreducible k-points. The sums over the Fermi surface are at 300 K, without spin–orbit coupling. The plasma frequency is Drude's, unscreened. All electrons are taken to have one mean free path λ, which isn't calculated. Correlations that make electrons heavier are left out."], "values": {"plasma_frequency_eV": 3.14, "rms_fermi_velocity_1e5_m_per_s": 4.05, "resistivity_times_mean_free_path_1e-16_ohm_m2": 22.4, "lowest_plasma_frequency_eV": 2.33, "highest_plasma_frequency_eV": 3.48, "resistivity_times_mean_free_path_along_best_axis_1e-16_ohm_m2": 18.8, "resistivity_times_mean_free_path_along_worst_axis_1e-16_ohm_m2": 35.6}, "structure": {"cell": {"a": 9.447, "b": 5.457, "c": 14.769, "beta": 102.3}, "sites": [["Ti", "8f", 0.0554, 0.0826, 0.9186], ["Nb", "8f", 0.1106, 0.4146, 0.0822], ["Nb", "8f", 0.2235, 0.4172, 0.4177], ["In", "4e", 0, 0.5874, 0.25], ["In", "8f", 0.1649, 0.0816, 0.2503], ["C", "4c", 0.25, 0.25, 0], ["C", "8f", 0.0821, 0.2464, 0.5001]], "relaxed_in": "r²SCAN", "starting_structure": "a calculated one from the Open Quantum Materials Database"}, "ground_state": {"method": "r²SCAN", "program": "dft", "energy_above_hull_meV_per_atom": 2, "magnetic_order": "none"}, "notes_on_the_results": {"notes": ["The plasma frequency is 2.33 eV at 2° from the normal to the ab plane and 3.48 across that direction, with a root mean square of 3.14. On their own k-mesh, these sums have 0.36 states per eV and atom at the Fermi level.", "The resistivity times λ is 18.8 × 10⁻¹⁶ Ω m² at 2° from a, 19.0 along b and 35.6 at 2° from the normal to the ab plane, with a harmonic mean of 22.4."]}, "run_times": {"this_property": ["r²SCAN single point with band energies, 25 runs (24 atoms, 120 k-points): from 32 s (bands at 61 k-points) to 4.6 min (bands at 588 k-points) on 16 vCPUs, summing to 58 min.", "BoltzTraP2, band interpolation and Boltzmann transport, 4 runs (24 atoms): from 3 s (9 bands, 61 irreducible k-points) to 8 s (10 bands, 1,175 irreducible k-points) on 4 vCPUs (AMD EPYC), summing to 19 s.", "BoltzTraP2, band interpolation and Boltzmann transport, 2 runs (24 atoms, 10 bands): 29 s (3,282 irreducible k-points) and 5.2 min (10,096 irreducible k-points) on 32 vCPUs.", "Together these used 19 vCPU-hours."]}}